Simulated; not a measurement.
{"material": "amorphous SiO₂/largely crystalline HfO₂ with an oxide layer of 50% Ag and 50% Lu, at 10.9×10¹⁴ cations/cm²", "family": "thinner and thicker dipole layers between amorphous silica and largely crystalline hafnia", "design": {"dopant": "Lu", "codopant": "Ag", "share": 50, "cations": 12}, "added_cations_1e14_per_cm2": {"Ag": 5.44, "Lu": 5.44}, "method": "Learned potentials made this structure. NEP89 quenched the two films, and PET-MAD relaxed them, and then, with every mass set to 25 u, melted the middle of the stack at 5000 K, held it at 3200 K for 4.5 ps, cooled it to 1400 K in 9 ps and then to 100 K, and relaxed it. r²SCAN at 500 eV (PAW, Γ point, dipole correction) then relaxed it for up to 12 steps, towards 0.12 eV/Å. Atoms tagged 0 stayed where the potentials put them, and those tagged 2 moved as one body. The undoped stacks' and crystalline oxides' values were calculated beforehand in the DFT code, with the same PAW files. A threshold shift is the vacuum step of a blank, which is the same stack with a layer of HfO₂, less this stack's. The blank's layer has as many cations as this one. What HSE06 adds to the blank is taken from a blank with eight. No cell was tested for whether bonds still join the silica to the hafnia.", "check_against_measurements": "At this dose the method failed its check. With La, Al and Y, mean shifts from the blank were 0.37 V off, where predicting no shift gives 0.29, though the three came out in the measured order. From the stack with no layer, which wasn't the check's zero, they were 0.20 V off. The measured values were interpolated or scaled from other doses, and the other elements and quantities are unchecked at this one. No measured shift was compared for Ag. No measured shift was compared for Lu.", "limits": "There is no silicon channel, gate metal or fixed charge, and the layer was put at the interface by hand. The potentials have no explicit long-range electrostatics. PET-MAD's energies favour large dipoles more than r²SCAN's do, so it probably exaggerates differences between layers. The slab's free faces can set its gap. The melt's height is fixed by an assumed volume for each oxide, which the added thickness mostly repeats.", "note": "This is one small glass. Its step scatters from glass to glass by 0.6 to 1.2 V, depending on the layer, so only the mean of many is a prediction. A state's shares are as the DFT code divides it among the atoms, and another division would give other shares.", "zero_of_the_shifts": "The blank only adds HfO₂ to HfO₂, which should shift nothing, yet its vacuum step lies 0.41 ± 0.05 V from that of the stack with no layer, for an unknown cause. So the zero of these shifts is unsure by about that much, and those from the blank were mostly more negative than the measured ones.", "threshold_shift_of_all_cells_V": {"mean": -1.001, "standard_error": 0.092, "cells": 122, "mean_from_the_stack_with_no_layer": -0.573}, "r2SCAN": {"vacuum_step_hafnia_less_silica_eV": 0.35, "slab_gap_eV": 1.657, "highest_filled_state_shares": {"O": 0.52, "Si": 0.0, "Hf": 0.02, "Ag": 0.43, "Lu": 0.02}, "lowest_empty_state_shares": {"O": 0.37, "Si": 0.02, "Hf": 0.01, "Ag": 0.58, "Lu": 0.02}, "threshold_shift_V": -1.808, "largest_force_left_eV_per_angstrom": 0.122, "dopants": {"Ag": {"effective_coordination_number": 2.75, "oxygen_bond_angstrom": 2.248, "share_of_its_oxygens_on_Si": 0.21, "share_of_its_oxygens_on_Hf": 0.71}, "Lu": {"effective_coordination_number": 5.15, "oxygen_bond_angstrom": 2.201, "share_of_its_oxygens_on_Si": 0.29, "share_of_its_oxygens_on_Hf": 0.57}}, "Si_O_Si_bridges": 43, "oxygens_on_one_Si": 9, "O_O_bonds": 0}, "structure_from_the_learned_potentials": {"cell_angstrom": [10.5, 10.5, 30.0], "elements": "O O O O O O O O O Si O O Si Si O Si Si Si O O O O O O O Si O O O O O Si O O O O O O O O O O Si Si Si O Si O O O Si O O O Si Si O O Si Si Si O Si O Si Si O O Si O Si Si O Hf O O O O O O O Hf Hf O O O Hf Hf O Hf O O O Hf Hf O Hf O O O Hf O O O O O O Hf O O O O Hf O O Hf O Hf Hf O O O O Hf O Hf O O O O O Hf O Hf Hf O Hf Hf O Hf O Hf O O O Ag O O O O O O O Ag Ag Lu Ag Lu Lu Lu Ag O Lu Ag O O O Lu", "tags": "100100010010101110101101110110001101111000110010000000101110111110110000222121121221112121122211111112121211212221111122122112111222221221222122111111111111111111111111", "positions_angstrom": [[1.577, 1.379, 10.479], [7.977, 2.748, 6.942], [0.426, 9.484, 7.524], [9.296, 0.516, 14.218], [2.584, 2.646, 5.814], [4.185, 0.449, 6.276], [9.515, 9.741, 5.338], [1.731, 5.82, 10.004], [2.039, 4.202, 7.841], [7.746, 1.691, 8.137], [0.319, 9.411, 16.797], [6.371, 1.012, 7.681], [2.466, 0.58, 9.415], [0.568, 9.525, 5.898], [5.962, 1.639, 11.655], [5.221, 4.774, 9.682], [1.454, 5.492, 11.576], [9.56, 9.828, 8.312], [7.59, 2.17, 9.673], [1.297, 8.131, 5.4], [8.527, 6.14, 10.197], [4.133, 0.71, 9.935], [8.597, 4.931, 5.7], [10.471, 9.987, 12.085], [8.242, 2.838, 12.145], [1.81, 2.328, 11.827], [0.085, 3.268, 6.312], [8.092, 5.49, 12.712], [6.746, 3.678, 14.198], [8.351, 9.051, 7.556], [9.152, 0.88, 8.142], [5.559, 10.349, 6.934], [3.439, 2.223, 12.013], [0.019, 6.137, 11.951], [2.138, 6.81, 7.576], [2.698, 9.469, 9.347], [9.64, 9.281, 9.804], [4.807, 8.587, 10.801], [1.379, 3.854, 11.646], [9.245, 4.48, 8.284], [2.243, 1.184, 7.967], [7.773, 6.522, 7.652], [8.948, 6.438, 11.726], [0.202, 0.323, 13.452], [9.147, 3.828, 6.776], [1.614, 5.299, 5.518], [4.607, 2.036, 10.912], [8.038, 7.598, 5.315], [1.598, 0.23, 5.565], [6.657, 4.666, 8.911], [1.607, 3.85, 6.322], [4.051, 5.562, 8.834], [10.165, 6.702, 6.68], [6.602, 9.758, 5.794], [7.544, 1.724, 11.225], [1.216, 6.734, 6.241], [0.977, 1.708, 13.049], [8.644, 8.052, 11.943], [4.344, 9.404, 9.56], [2.69, 1.112, 6.397], [8.133, 3.983, 13.393], [1.203, 9.919, 14.294], [9.156, 9.477, 11.329], [5.391, 5.411, 11.123], [1.566, 9.392, 15.767], [8.066, 5.465, 8.832], [4.675, 3.22, 9.846], [9.39, 3.787, 14.35], [8.619, 6.443, 6.279], [5.19, 9.317, 8.165], [2.451, 5.576, 8.589], [8.099, 9.102, 5.945], [5.54, 3.975, 22.868], [4.07, 7.475, 24.255], [2.774, 2.228, 24.63], [4.552, 4.348, 19.568], [5.217, 9.225, 24.681], [9.422, 0.541, 18.657], [8.366, 7.2, 15.743], [8.07, 3.976, 22.678], [4.324, 6.349, 16.785], [6.656, 5.725, 23.159], [1.406, 2.228, 23.155], [0.807, 1.929, 16.757], [1.623, 2.195, 21.093], [0.461, 5.804, 16.175], [1.407, 9.227, 23.153], [0.168, 2.36, 18.675], [10.468, 2.225, 24.682], [2.874, 0.37, 20.541], [6.955, 9.306, 21.06], [2.775, 9.23, 24.628], [2.774, 5.731, 24.629], [4.07, 0.475, 24.258], [8.289, 4.064, 20.636], [1.508, 0.572, 18.985], [2.795, 3.804, 20.483], [4.015, 10.402, 18.776], [9.379, 5.685, 20.509], [6.799, 5.71, 20.949], [5.622, 9.194, 19.498], [2.82, 7.477, 22.671], [1.552, 9.224, 21.007], [5.215, 5.724, 24.681], [4.081, 2.044, 20.516], [8.024, 5.728, 24.634], [9.407, 2.407, 20.355], [5.64, 2.42, 19.339], [0.29, 3.977, 22.869], [6.928, 2.235, 21.076], [0.291, 7.477, 22.868], [10.468, 9.227, 24.681], [9.321, 7.476, 24.261], [6.668, 0.536, 19.177], [4.921, 6.835, 14.157], [5.922, 5.766, 19.015], [9.43, 9.286, 20.505], [0.264, 9.299, 18.89], [4.069, 3.974, 24.259], [8.07, 0.476, 22.676], [9.626, 7.535, 18.592], [8.026, 2.228, 24.636], [8.072, 7.475, 22.676], [9.312, 6.15, 17.163], [6.975, 7.591, 19.168], [6.657, 2.227, 23.161], [4.16, 9.229, 20.956], [5.664, 8.801, 17.166], [2.082, 5.713, 20.918], [2.82, 0.477, 22.672], [5.542, 0.477, 22.868], [9.323, 0.475, 24.259], [0.291, 0.476, 22.864], [1.405, 5.728, 23.155], [2.829, 7.602, 20.547], [5.217, 2.226, 24.685], [6.658, 9.226, 23.158], [8.257, 0.553, 20.468], [5.544, 7.476, 22.867], [9.32, 3.976, 24.262], [8.026, 9.229, 24.633], [8.443, 7.473, 20.496], [2.817, 3.977, 22.674], [10.467, 5.727, 24.683], [9.684, 3.94, 17.698], [7.207, 1.465, 14.48], [2.614, 3.948, 15.183], [2.246, 7.928, 15.651], [4.456, 7.302, 19.333], [7.046, 3.871, 19.055], [2.846, 10.226, 16.32], [8.058, 0.185, 11.391], [2.586, 6.101, 12.551], [7.399, 3.324, 16.643], [8.743, 9.057, 14.978], [4.519, 6.922, 12.153], [6.19, 0.412, 16.743], [0.531, 3.759, 15.684], [3.564, 8.3, 17.393], [2.912, 1.494, 17.436], [4.66, 3.502, 14.757], [1.97, 3.297, 18.725], [3.013, 6.046, 15.109], [9.062, 0.847, 16.506], [1.93, 8.084, 18.789], [7.092, 5.658, 17.314], [4.967, 2.266, 17.439], [6.202, 7.086, 15.93]]}, "structure_after_r2SCAN": {"cell_angstrom": [10.5, 10.5, 30.0], "elements": "O O O O O O O O O Si O O Si Si O Si Si Si O O O O O O O Si O O O O O Si O O O O O O O O O O Si Si Si O Si O O O Si O O O Si Si O O Si Si Si O Si O Si Si O O Si O Si Si O Hf O O O O O O O Hf Hf O O O Hf Hf O Hf O O O Hf Hf O Hf O O O Hf O O O O O O Hf O O O O Hf O O Hf O Hf Hf O O O O Hf O Hf O O O O O Hf O Hf Hf O Hf Hf O Hf O Hf O O O Ag O O O O O O O Ag Ag Lu Ag Lu Lu Lu Ag O Lu Ag O O O Lu", "tags": "100100010010101110101101110110001101111000110010000000101110111110110000222121121221112121122211111112121211212221111122122112111222221221222122111111111111111111111111", "positions_angstrom": [[1.602, 1.366, 10.458], [7.977, 2.748, 6.942], [0.426, 9.484, 7.524], [9.549, 0.508, 14.236], [2.584, 2.646, 5.814], [4.185, 0.449, 6.276], [9.515, 9.741, 5.338], [1.698, 5.813, 9.972], [2.039, 4.202, 7.841], [7.746, 1.691, 8.137], [0.734, 9.445, 16.637], [6.371, 1.012, 7.681], [2.496, 0.568, 9.409], [0.568, 9.525, 5.898], [6.004, 1.672, 11.633], [5.215, 4.753, 9.668], [1.443, 5.462, 11.543], [9.56, 9.828, 8.312], [7.611, 2.17, 9.669], [1.297, 8.131, 5.4], [8.526, 6.173, 10.177], [4.161, 0.687, 9.938], [8.597, 4.931, 5.7], [10.563, 9.974, 12.05], [8.337, 2.856, 12.102], [1.857, 2.336, 11.781], [0.085, 3.268, 6.312], [8.14, 5.502, 12.685], [7.136, 3.681, 14.318], [8.351, 9.051, 7.556], [9.152, 0.88, 8.142], [5.559, 10.349, 6.934], [3.484, 2.286, 11.944], [0.038, 6.168, 11.899], [2.138, 6.81, 7.576], [2.717, 9.459, 9.339], [9.642, 9.295, 9.802], [4.818, 8.528, 10.792], [1.329, 3.825, 11.574], [9.245, 4.48, 8.284], [2.243, 1.184, 7.967], [7.773, 6.522, 7.652], [8.975, 6.473, 11.702], [0.408, 0.266, 13.424], [9.147, 3.828, 6.776], [1.614, 5.299, 5.518], [4.656, 2.047, 10.868], [8.038, 7.598, 5.315], [1.598, 0.23, 5.565], [6.657, 4.666, 8.911], [1.607, 3.85, 6.322], [4.051, 5.562, 8.834], [10.165, 6.702, 6.68], [6.602, 9.758, 5.794], [7.594, 1.741, 11.228], [1.216, 6.734, 6.241], [1.129, 1.682, 13.042], [8.663, 8.078, 11.926], [4.356, 9.368, 9.57], [2.69, 1.112, 6.397], [8.388, 4.001, 13.339], [1.504, 9.835, 14.126], [9.21, 9.501, 11.344], [5.377, 5.337, 11.128], [1.986, 9.434, 15.62], [8.066, 5.465, 8.832], [4.702, 3.182, 9.749], [9.774, 3.879, 14.101], [8.619, 6.443, 6.279], [5.19, 9.317, 8.165], [2.451, 5.576, 8.589], [8.099, 9.102, 5.945], [5.935, 4.136, 22.64], [4.465, 7.636, 24.027], [3.169, 2.389, 24.402], [4.965, 4.484, 19.349], [5.612, 9.386, 24.452], [9.927, 0.64, 18.577], [8.911, 7.031, 15.4], [8.464, 4.137, 22.45], [4.945, 6.326, 16.899], [7.051, 5.886, 22.93], [1.8, 2.389, 22.927], [1.047, 1.995, 16.663], [1.954, 2.366, 20.768], [1.084, 5.821, 16.054], [1.802, 9.388, 22.925], [0.68, 2.408, 18.68], [10.863, 2.386, 24.454], [3.306, 0.518, 20.294], [7.406, 9.462, 20.902], [3.17, 9.391, 24.399], [3.168, 5.892, 24.401], [4.465, 0.636, 24.03], [8.63, 4.236, 20.405], [2.008, 0.712, 18.72], [3.228, 3.978, 20.244], [4.532, 10.402, 18.528], [9.781, 5.804, 20.247], [7.21, 5.894, 20.71], [6.045, 9.327, 19.479], [3.215, 7.638, 22.442], [1.952, 9.382, 20.74], [5.61, 5.885, 24.452], [4.472, 2.181, 20.285], [8.419, 5.889, 24.406], [9.762, 2.57, 20.163], [6.061, 2.547, 19.141], [0.685, 4.138, 22.64], [7.299, 2.389, 20.843], [0.686, 7.638, 22.639], [10.863, 9.388, 24.452], [9.716, 7.637, 24.032], [7.108, 0.648, 18.984], [5.063, 6.538, 14.152], [6.264, 5.945, 18.672], [9.828, 9.366, 20.32], [0.714, 9.387, 18.74], [4.464, 4.135, 24.03], [8.465, 0.638, 22.448], [10.054, 7.653, 18.386], [8.421, 2.389, 24.407], [8.466, 7.636, 22.448], [9.818, 6.228, 17.004], [7.347, 7.802, 18.925], [7.052, 2.388, 22.932], [4.56, 9.412, 20.844], [6.136, 8.844, 16.355], [2.503, 5.869, 20.665], [3.214, 0.638, 22.444], [5.937, 0.638, 22.64], [9.717, 0.636, 24.031], [0.686, 0.638, 22.636], [1.8, 5.889, 22.926], [3.237, 7.748, 20.322], [5.611, 2.386, 24.457], [7.053, 9.387, 22.93], [8.686, 0.678, 20.284], [5.939, 7.636, 22.639], [9.715, 4.137, 24.034], [8.42, 9.39, 24.405], [8.818, 7.572, 20.27], [3.212, 4.138, 22.446], [10.862, 5.888, 24.455], [10.103, 4.111, 17.514], [7.444, 1.403, 14.5], [3.035, 3.679, 15.463], [2.795, 8.014, 15.562], [4.895, 7.524, 19.179], [7.402, 4.016, 18.81], [3.19, 10.416, 16.105], [8.114, 0.211, 11.428], [2.602, 5.998, 12.497], [8.018, 3.465, 16.548], [9.145, 9.011, 14.972], [4.496, 6.836, 12.207], [6.154, 0.422, 16.59], [0.791, 3.763, 15.586], [4.136, 8.585, 17.195], [3.227, 1.897, 16.968], [5.052, 3.517, 14.728], [2.429, 3.472, 18.46], [3.328, 5.919, 15.502], [9.36, 0.884, 16.476], [2.41, 8.215, 18.542], [7.653, 5.844, 17.183], [5.44, 2.34, 17.198], [6.697, 6.962, 15.582]]}, "run_times": ["melt and quench of 2 cells with the learned potential PET-MAD, 64 runs (168 atoms): 2,308 to 5,326 s each on 4 vCPUs (AMD EPYC, Intel Xeon).", "r²SCAN relaxation, 125 runs (168 atoms): 147 to 1,434 s each on 16 vCPUs (AMD EPYC, Intel Xeon).", "HSE06 single point, 4 runs (168 atoms): 546 to 1,213 s each on 16 vCPUs (AMD EPYC, Intel Xeon)."]}